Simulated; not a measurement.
{"formula": "Cu2ZnSiS4", "space_group": "Pc", "property": "surface energy and band edges", "of": {"face": "(0 0 1)", "terminations": ["CuZnS2, with CuSiS2 at 1.85 Å beneath it as cut", "CuSiS2, with CuZnS2 at 1.85 Å beneath it as cut"]}, "method": {"name": "r²SCAN on a slab", "program": "dft"}, "notes": ["The cut breaks 5.1 Cu–S (2.29 to 2.32 Å), 2.6 Si–S (2.15 Å) and 2.6 Zn–S (2.32 Å) bonds per nm², for the two new faces together.", "The slab's two sides differ, so its energy and stress are their means, and any pair of numbers is in the order of the terminations.", "The slab is bare and stoichiometric. A learned potential (PET-OMat) chose its cut.", "The remaining notes are on the crystal's structure and ground state.", "r²SCAN puts Cu's and Ag's filled d levels too high, so such a compound's gap is typically 0.6 to 1.1 eV too narrow, and can close."], "caution": "Some of these results are doubtful; see the notes after them.", "structure": {"cell": {"a": 6.112, "b": 6.368, "c": 9.575, "beta": 129.64}, "sites": [["Cu", "2a", 0, 0.1542, 0], ["Cu", "2a", 0.2458, 0.329, 0.7508], ["Zn", "2a", 0.747, 0.3254, 0.2467], ["Si", "2a", 0.5033, 0.1732, 0.499], ["S", "2a", 0.1566, 0.175, 0.5034], ["S", "2a", 0.3762, 0.3297, 0.2586], ["S", "2a", 0.6209, 0.1424, 0.9947], ["S", "2a", 0.8625, 0.3263, 0.7397]], "relaxed_in": "r²SCAN", "starting_structure": "a calculated one from the Materials Project", "slab": {"atoms": 48, "thickness_A": 22.1, "surface_cell": {"a": 6.11, "b": 6.37, "gamma": 90.0}}}, "values": {"mean_surface_energy_J_per_m2": null, "ionisation_energy_eV": null, "electron_affinity_eV": null}, "ground_state": {"method": "r²SCAN", "program": "dft", "energy_above_hull_meV_per_atom": 0, "magnetic_order": "none"}, "notes_on_the_results": {"notes": ["As cut, the slab has an electric field inside, from a polar cut or from charge that passes between its sides, and it wasn't relaxed. Another termination of this face needn't have one. Such a field tilts a slab's levels, and makes its energy depend on its thickness. So its figures are unreliable, and none is given as a value."], "on_the_method": {"known_error": "None applies, since it gives no value."}}, "run_times": {"this_property": ["The learned potential PET-OMat, first guess at the structure, which DFT may not use (16 atoms): 9 s on 4 vCPUs (AMD EPYC).", "The learned potential PET-OMat, screening and relaxations of candidate slabs, 5 runs (at most 128 atoms): from 43 s (1 face) to 6.3 min (16 faces) on 16 vCPUs (AMD EPYC), summing to 11 min.", "r²SCAN relaxation in a fixed cell (32 atoms, 9 k-points, cell with vacuum, 5 steps): 57 s on 4 vCPUs (Intel Xeon 6975P-C).", "r²SCAN relaxation in a fixed cell (48 atoms, 9 k-points, cell with vacuum, 4 steps): 41 s on 16 vCPUs (Intel Xeon).", "r²SCAN single point, 7 runs: from 22 s (32 atoms, 4 k-points, cell with vacuum) to 39 s (32 atoms, 12 k-points, cell with vacuum) on 4 vCPUs, summing to 3.1 min.", "r²SCAN single point, 17 runs: from 28 s (48 atoms, 16 k-points, cell with vacuum) to 11 min (144 atoms, 27 k-points, cell with vacuum) on 16 vCPUs (AMD EPYC), summing to 46 min.", "r²SCAN single point with band energies (48 atoms, 12 k-points, bands at 20 k-points, cell with vacuum): 66 s on 16 vCPUs (AMD EPYC).", "r²SCAN single point with band energies (16 atoms, 36 k-points, bands at 1 k-point): 15 s on 4 vCPUs (AMD EPYC).", "HSE06 single point with band energies (16 atoms, 36 k-points, bands at 3 k-points): 45 s on 16 vCPUs (AMD EPYC).", "HSE06 single point (32 atoms, 4 k-points, cell with vacuum): 4.2 min on 16 vCPUs (AMD EPYC).", "Together these used 17 vCPU-hours.", "These runs were for 7 cuts of its faces together."]}}